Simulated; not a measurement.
{"material": "monolayer MoSi₂N₄ on Ru(10-11)", "family": "contacts to monolayer semiconductors", "design": {"channel": "MoSi2N4", "contact": "Ru", "face": "(10-11)"}, "system": "monolayer MoSi₂N₄ on Ru(10-11)", "channel": "MoSi₂N₄", "contact": "Ru", "contact_structure": "hcp", "contact_face": "(10-11)", "method": "One unstrained sheet on a slab of the contact, relaxed in r²SCAN+rVV10 by our DFT code, with 0.1 eV of Gaussian smearing, from a structure that the learned potential PET-MAD had chosen and relaxed. The free sheet's HSE06 band edges, with spin–orbit shifts from r²SCAN in VASP, are placed by the electrostatic potential at the sheet's innermost atoms. The values are the cells' weighted mean.", "check_against_measurements": {"summary": "Against published spectra of 18 monolayers on clean conductors (such as those of Bruix et al.), hole barriers were 0.20 eV off (root mean square, and 0.64 at worst), and the change from one channel to another 0.13 eV off, while three monolayer transistors' electron barriers (Xing et al. and Liu et al.) were 0.16 to 0.63 eV under the calculated ones. The change from one contact to another is much less sure: in those spectra it was 0.23 eV off, no better than predicting no change (0.20), and in devices, mostly of thicker flakes that were calculated as one sheet, it was 0.34 eV off against 0.42, a gain that rests on one laboratory's series, with only 5 of 14 large calculated changes measured at half their size or more. One more measured contact gave no result, as its relaxation didn't settle. A later comparison, with one spectrum each of MoSSe, WSSe, PtTe₂, phosphorene, arsenene and PbI₂ (such as that of Sakano et al.), was worse: their hole barriers were 0.38 eV off (0.73 for phosphorene), and a change of channel 0.41 eV, against 0.73 for predicting none. Beyond those, only the dichalcogenides of Mo and W, PtSe₂, InSe and GaSe were compared. The other properties, the metallic compounds and most of the other contacts weren't.", "properties": {"electron barrier": {"bar": "missed, with an error of 0.23 eV in a change of contact in spectra, against 0.20 for predicting no change, though it met the bar in devices and, over all the spectra, for a change of channel", "least_change_taken_as_resolved": "0.45 eV"}, "hole barrier": {"bar": "missed, with an error of 0.23 eV in a change of contact in spectra, against 0.20 for predicting no change, though it met the bar in devices and, over all the spectra, for a change of channel", "least_change_taken_as_resolved": "0.45 eV"}}, "failed": {"a barrier's change between two contacts, against spectra": "an error in a change of 0.23 eV, against a bar of 0.40 and 0.20 for predicting no change, though it beat that against devices"}}, "limits": "This is an ideal, clean and static contact to an undoped sheet, unlike a metal that is evaporated straight onto one. The free sheet's edges are moved rigidly, which leaves out the contact's screening of the gap and the mixing of their states. Barriers read from transistors can be far lower. Only pure Fe, Co and Ni have spin, and no charge density wave is looked for, though a contact's free top layer can relax into one. The sheet can shift one thin slab's work function by up to about 0.3 eV.", "definitions": "The electron barrier is the sheet's conduction edge less the Fermi level, and the hole barrier the Fermi level less its valence edge. The spacing is between the two facing planes of atoms. The work of separation parts the two without letting either relax.", "free_sheet": {"structure": "MoSi₂N₄ type (α₁)", "lattice_A": [2.889, 2.889], "ionisation_energy_eV": 5.873, "electron_affinity_eV": 3.496}, "values": {"electron_barrier_eV": 0.08, "hole_barrier_eV": 2.297, "work_function_of_slab_underside_eV": 5.102, "vacuum_level_change_on_adding_sheet_eV": -1.535, "rigid_work_of_separation_J_per_m2": 0.627, "spacing_between_outer_planes_A": 2.514}, "cells": [{"contact_thickness": "10 planes", "contact_strains": [0.0042, -0.0369], "area_A2": 50.61, "weight": 0.5, "values": {"electron_barrier_eV": 0.09, "hole_barrier_eV": 2.287, "work_function_of_slab_underside_eV": 5.097, "vacuum_level_change_on_adding_sheet_eV": -1.52, "rigid_work_of_separation_J_per_m2": 0.616, "spacing_between_outer_planes_A": 2.548}, "largest_force_eV_per_A": 0.019, "structure_from_learned_potential": {"cell_A": [[0.0, 5.004, 0.0], [-10.113, -2.502, 0.0], [0.0, 0.0, 31.798]], "symbols": ["Mo", "N", "Si", "N", "N", "Si", "N", "Mo", "N", "Si", "N", "N", "Si", "N", "Mo", "N", "Si", "N", "N", "Si", "N", "Mo", "N", "Si", "N", "N", "Si", "N", "Mo", "N", "Si", "N", "N", "Si", "N", "Mo", "N", "Si", "N", "N", "Si", "N", "Mo", "N", "Si", "N", "N", "Si", "N", "Ru", "Ru", "Ru", "Ru", "Ru", "Ru", "Ru", "Ru", "Ru", "Ru", "Ru", "Ru", "Ru", "Ru", "Ru", "Ru", "Ru", "Ru", "Ru", "Ru", "Ru", "Ru", "Ru", "Ru", "Ru", "Ru", "Ru", "Ru", "Ru", "Ru", "Ru", "Ru", "Ru", "Ru", "Ru", "Ru", "Ru", "Ru", "Ru", "Ru"], "positions_A": [[-11.582, 2.14, 21.306], [-11.584, 3.812, 22.559], [-11.586, 3.814, 24.296], [-10.14, 2.981, 24.797], [-11.582, 3.798, 20.033], [-11.583, 3.792, 18.334], [-10.14, 2.957, 17.776], [-8.694, 2.149, 21.298], [-8.696, 3.817, 22.555], [-8.696, 3.814, 24.292], [-7.252, 2.981, 24.794], [-8.706, 3.818, 20.02], [-8.703, 3.823, 18.318], [-7.264, 3.001, 17.782], [-10.139, 4.646, 21.3], [-10.138, 6.315, 22.558], [-10.141, 6.316, 24.295], [-8.695, 5.483, 24.796], [-10.134, 6.316, 20.032], [-10.131, 6.295, 18.331], [-8.677, 5.486, 17.778], [-5.805, 2.15, 21.294], [-5.809, 3.819, 22.554], [-5.808, 3.815, 24.291], [-4.364, 2.981, 24.796], [-5.816, 3.827, 20.029], [-5.816, 3.84, 18.331], [-4.377, 3.0, 17.809], [-7.254, 4.655, 21.295], [-7.25, 6.321, 22.553], [-7.252, 6.317, 24.29], [-5.808, 5.483, 24.794], [-7.251, 6.329, 20.02], [-7.246, 6.328, 18.318], [-5.797, 5.51, 17.787], [-2.914, 2.141, 21.303], [-2.918, 3.812, 22.56], [-2.919, 3.814, 24.296], [-1.473, 2.981, 24.798], [-2.913, 3.809, 20.041], [-2.91, 3.795, 18.344], [-1.458, 2.95, 17.822], [-4.362, 4.65, 21.299], [-4.363, 6.318, 22.555], [-4.363, 6.317, 24.292], [-2.919, 5.483, 24.797], [-4.348, 6.318, 20.022], [-4.356, 6.321, 18.319], [-2.907, 5.456, 17.78], [-0.013, 0.156, 15.506], [-2.57, -0.487, 15.47], [-5.024, -1.263, 15.445], [-7.541, -1.844, 15.492], [-0.748, 2.666, 15.199], [-3.219, 1.969, 15.122], [-5.749, 1.256, 15.207], [-8.327, 0.694, 15.254], [-9.141, -1.102, 13.475], [-1.557, 0.774, 13.475], [-4.085, 0.149, 13.475], [-6.613, -0.477, 13.475], [-9.822, 1.424, 13.165], [-2.238, 3.301, 13.165], [-4.766, 2.676, 13.165], [-7.294, 2.05, 13.165], [-8.17, 0.297, 11.382], [-0.586, 2.174, 11.382], [-3.114, 1.548, 11.382], [-5.642, 0.923, 11.382], [-8.851, -2.18, 11.066], [-1.266, -0.304, 11.066], [-3.795, -0.929, 11.066], [-6.323, -1.555, 11.066], [-7.199, 1.697, 9.284], [-9.727, 1.071, 9.284], [-2.143, 2.948, 9.284], [-4.671, 2.322, 9.284], [-7.88, -0.781, 8.989], [-0.295, 1.096, 8.989], [-2.823, 0.47, 8.989], [-5.352, -0.155, 8.989], [-6.228, 3.096, 7.26], [-8.756, 2.471, 7.26], [-1.171, 4.348, 7.26], [-3.7, 3.722, 7.26], [-6.908, 0.619, 7.0], [-9.437, -0.006, 7.0], [-1.852, 1.87, 7.0], [-4.38, 1.245, 7.0]]}, "structure_after_dft": {"cell_A": [[0.0, 5.004, 0.0], [-10.113, -2.502, 0.0], [0.0, 0.0, 31.798]], "symbols": ["Mo", "N", "Si", "N", "N", "Si", "N", "Mo", "N", "Si", "N", "N", "Si", "N", "Mo", "N", "Si", "N", "N", "Si", "N", "Mo", "N", "Si", "N", "N", "Si", "N", "Mo", "N", "Si", "N", "N", "Si", "N", "Mo", "N", "Si", "N", "N", "Si", "N", "Mo", "N", "Si", "N", "N", "Si", "N", "Ru", "Ru", "Ru", "Ru", "Ru", "Ru", "Ru", "Ru", "Ru", "Ru", "Ru", "Ru", "Ru", "Ru", "Ru", "Ru", "Ru", "Ru", "Ru", "Ru", "Ru", "Ru", "Ru", "Ru", "Ru", "Ru", "Ru", "Ru", "Ru", "Ru", "Ru", "Ru", "Ru", "Ru", "Ru", "Ru", "Ru", "Ru", "Ru", "Ru"], "positions_A": [[-11.668, 2.098, 21.38], [-11.667, 3.768, 22.622], [-11.669, 3.769, 24.356], [-10.224, 2.935, 24.85], [-11.665, 3.758, 20.133], [-11.67, 3.757, 18.406], [-10.228, 2.921, 17.87], [-8.78, 2.104, 21.373], [-8.78, 3.771, 22.616], [-8.78, 3.77, 24.352], [-7.336, 2.935, 24.848], [-8.786, 3.767, 20.116], [-8.788, 3.774, 18.383], [-7.346, 2.948, 17.875], [-10.224, 4.603, 21.374], [-10.222, 6.27, 22.62], [-10.225, 6.271, 24.355], [-8.78, 5.437, 24.85], [-10.222, 6.275, 20.128], [-10.222, 6.259, 18.396], [-8.772, 5.441, 17.907], [-5.891, 2.103, 21.375], [-5.896, 3.772, 22.618], [-5.892, 3.77, 24.353], [-4.448, 2.936, 24.851], [-5.9, 3.772, 20.128], [-5.9, 3.784, 18.4], [-4.459, 2.944, 17.929], [-7.34, 4.607, 21.37], [-7.337, 6.273, 22.617], [-7.336, 6.272, 24.352], [-5.892, 5.438, 24.85], [-7.336, 6.283, 20.124], [-7.335, 6.279, 18.393], [-5.887, 5.454, 17.921], [-3.0, 2.098, 21.38], [-3.003, 3.768, 22.623], [-3.002, 3.77, 24.357], [-1.557, 2.936, 24.852], [-3.002, 3.766, 20.139], [-3.002, 3.76, 18.411], [-1.555, 2.918, 17.942], [-4.448, 4.603, 21.377], [-4.447, 6.271, 22.621], [-4.447, 6.272, 24.356], [-3.002, 5.438, 24.853], [-4.439, 6.272, 20.134], [-4.445, 6.274, 18.405], [-2.998, 5.426, 17.913], [-0.01, 0.061, 15.393], [-2.548, -0.583, 15.326], [-5.031, -1.273, 15.33], [-7.548, -1.88, 15.393], [-0.709, 2.565, 15.053], [-3.217, 1.92, 15.021], [-5.744, 1.26, 15.062], [-8.292, 0.656, 15.092], [-9.141, -1.102, 13.373], [-1.557, 0.774, 13.373], [-4.085, 0.149, 13.373], [-6.613, -0.477, 13.373], [-9.822, 1.424, 13.066], [-2.238, 3.301, 13.066], [-4.766, 2.676, 13.066], [-7.294, 2.05, 13.066], [-8.17, 0.297, 11.286], [-0.586, 2.174, 11.286], [-3.114, 1.548, 11.286], [-5.642, 0.923, 11.286], [-8.851, -2.18, 10.968], [-1.266, -0.304, 10.968], [-3.795, -0.929, 10.968], [-6.323, -1.555, 10.968], [-7.199, 1.697, 9.197], [-9.727, 1.071, 9.197], [-2.143, 2.948, 9.197], [-4.671, 2.322, 9.197], [-7.88, -0.781, 8.885], [-0.295, 1.096, 8.885], [-2.823, 0.47, 8.885], [-5.352, -0.155, 8.885], [-6.228, 3.096, 7.182], [-8.756, 2.471, 7.182], [-1.171, 4.348, 7.182], [-3.7, 3.722, 7.182], [-6.908, 0.619, 6.921], [-9.437, -0.006, 6.921], [-1.852, 1.87, 6.921], [-4.38, 1.245, 6.921]]}}, {"contact_thickness": "12 planes", "contact_strains": [0.0042, -0.0369], "area_A2": 50.61, "weight": 0.5, "values": {"electron_barrier_eV": 0.07, "hole_barrier_eV": 2.307, "work_function_of_slab_underside_eV": 5.108, "vacuum_level_change_on_adding_sheet_eV": -1.551, "rigid_work_of_separation_J_per_m2": 0.637, "spacing_between_outer_planes_A": 2.481}, "largest_force_eV_per_A": 0.02, "structure_from_learned_potential": {"cell_A": [[0.0, 5.004, 0.0], [-10.113, -2.502, 0.0], [0.0, 0.0, 33.878]], "symbols": ["Mo", "N", "Si", "N", "N", "Si", "N", "Mo", "N", "Si", "N", "N", "Si", "N", "Mo", "N", "Si", "N", "N", "Si", "N", "Mo", "N", "Si", "N", "N", "Si", "N", "Mo", "N", "Si", "N", "N", "Si", "N", "Mo", "N", "Si", "N", "N", "Si", "N", "Mo", "N", "Si", "N", "N", "Si", "N", "Ru", "Ru", "Ru", "Ru", "Ru", "Ru", "Ru", "Ru", "Ru", "Ru", "Ru", "Ru", "Ru", "Ru", "Ru", "Ru", "Ru", "Ru", "Ru", "Ru", "Ru", "Ru", "Ru", "Ru", "Ru", "Ru", "Ru", "Ru", "Ru", "Ru", "Ru", "Ru", "Ru", "Ru", "Ru", "Ru", "Ru", "Ru", "Ru", "Ru", "Ru", "Ru", "Ru", "Ru", "Ru", "Ru", "Ru", "Ru"], "positions_A": [[-7.97, 0.89, 23.383], [-7.974, 2.561, 24.64], [-7.973, 2.563, 26.376], [-6.527, 1.73, 26.878], [-7.969, 2.558, 22.12], [-7.966, 2.545, 20.423], [-6.514, 1.7, 19.902], [-5.083, 0.893, 23.381], [-5.081, 2.562, 24.638], [-5.082, 2.563, 26.375], [-3.636, 1.73, 26.876], [-5.077, 2.562, 22.111], [-5.074, 2.543, 20.411], [-3.621, 1.733, 19.858], [-6.525, 3.391, 23.386], [-6.527, 5.063, 24.639], [-6.527, 5.065, 26.376], [-5.081, 4.232, 26.877], [-6.526, 5.05, 22.113], [-6.528, 5.045, 20.414], [-5.084, 4.209, 19.856], [-2.197, 0.901, 23.376], [-2.194, 2.568, 24.633], [-2.193, 2.564, 26.371], [-0.749, 1.73, 26.875], [-2.194, 2.576, 22.1], [-2.19, 2.576, 20.398], [-0.741, 1.758, 19.866], [-3.637, 3.4, 23.378], [-3.639, 5.068, 24.635], [-3.638, 5.066, 26.372], [-2.193, 4.232, 26.875], [-3.65, 5.07, 22.1], [-3.647, 5.074, 20.399], [-2.208, 4.253, 19.862], [0.695, 0.896, 23.379], [0.694, 2.565, 24.635], [0.695, 2.563, 26.373], [2.14, 1.73, 26.878], [0.708, 2.566, 22.102], [0.7, 2.569, 20.399], [2.149, 1.704, 19.861], [-0.748, 3.402, 23.374], [-0.752, 5.07, 24.634], [-0.75, 5.066, 26.372], [0.695, 4.232, 26.876], [-0.76, 5.079, 22.109], [-0.76, 5.092, 20.411], [0.679, 4.252, 19.889], [0.032, -0.012, 17.525], [-2.485, -0.593, 17.571], [-5.069, -1.096, 17.585], [-7.626, -1.74, 17.548], [-0.692, 2.507, 17.287], [-3.27, 1.945, 17.334], [-5.804, 1.414, 17.278], [-8.275, 0.716, 17.202], [-9.141, -1.102, 15.556], [-1.557, 0.774, 15.556], [-4.085, 0.149, 15.556], [-6.613, -0.477, 15.556], [-9.822, 1.424, 15.246], [-2.238, 3.301, 15.246], [-4.766, 2.676, 15.246], [-7.294, 2.05, 15.246], [-8.17, 0.297, 13.458], [-0.586, 2.174, 13.458], [-3.114, 1.548, 13.458], [-5.642, 0.923, 13.458], [-8.851, -2.18, 13.137], [-1.266, -0.304, 13.137], [-3.795, -0.929, 13.137], [-6.323, -1.555, 13.137], [-7.199, 1.697, 11.394], [-9.727, 1.071, 11.394], [-2.143, 2.948, 11.394], [-4.671, 2.322, 11.394], [-7.88, -0.781, 11.068], [-0.295, 1.096, 11.068], [-2.823, 0.47, 11.068], [-5.352, -0.155, 11.068], [-6.228, 3.096, 9.282], [-8.756, 2.471, 9.282], [-1.171, 4.348, 9.282], [-3.7, 3.722, 9.282], [-6.908, 0.619, 8.989], [-9.437, -0.006, 8.989], [-1.852, 1.87, 8.989], [-4.38, 1.245, 8.989], [-5.256, -0.508, 7.261], [-7.784, -1.134, 7.261], [-0.2, 0.743, 7.261], [-2.728, 0.117, 7.261], [-5.937, 2.019, 7.0], [-8.465, 1.393, 7.0], [-0.881, 3.27, 7.0], [-3.409, 2.644, 7.0]]}, "structure_after_dft": {"cell_A": [[0.0, 5.004, 0.0], [-10.113, -2.502, 0.0], [0.0, 0.0, 33.878]], "symbols": ["Mo", "N", "Si", "N", "N", "Si", "N", "Mo", "N", "Si", "N", "N", "Si", "N", "Mo", "N", "Si", "N", "N", "Si", "N", "Mo", "N", "Si", "N", "N", "Si", "N", "Mo", "N", "Si", "N", "N", "Si", "N", "Mo", "N", "Si", "N", "N", "Si", "N", "Mo", "N", "Si", "N", "N", "Si", "N", "Ru", "Ru", "Ru", "Ru", "Ru", "Ru", "Ru", "Ru", "Ru", "Ru", "Ru", "Ru", "Ru", "Ru", "Ru", "Ru", "Ru", "Ru", "Ru", "Ru", "Ru", "Ru", "Ru", "Ru", "Ru", "Ru", "Ru", "Ru", "Ru", "Ru", "Ru", "Ru", "Ru", "Ru", "Ru", "Ru", "Ru", "Ru", "Ru", "Ru", "Ru", "Ru", "Ru", "Ru", "Ru", "Ru", "Ru", "Ru"], "positions_A": [[-8.025, 0.862, 23.44], [-8.029, 2.531, 24.682], [-8.027, 2.533, 26.416], [-6.582, 1.699, 26.912], [-8.027, 2.53, 22.197], [-8.027, 2.523, 20.469], [-6.578, 1.678, 20.004], [-5.138, 0.864, 23.436], [-5.135, 2.532, 24.68], [-5.137, 2.532, 26.414], [-3.692, 1.698, 26.909], [-5.134, 2.535, 22.189], [-5.134, 2.519, 20.459], [-3.683, 1.702, 19.966], [-6.581, 3.363, 23.441], [-6.58, 5.033, 24.682], [-6.582, 5.035, 26.416], [-5.137, 4.201, 26.91], [-6.578, 5.023, 22.196], [-6.584, 5.022, 20.472], [-5.143, 4.186, 19.938], [-2.252, 0.868, 23.431], [-2.249, 2.535, 24.677], [-2.249, 2.533, 26.412], [-0.805, 1.699, 26.909], [-2.249, 2.544, 22.186], [-2.248, 2.54, 20.458], [-0.8, 1.719, 19.981], [-3.694, 3.369, 23.434], [-3.693, 5.037, 24.677], [-3.693, 5.035, 26.412], [-2.249, 4.201, 26.908], [-3.7, 5.033, 22.178], [-3.702, 5.04, 20.447], [-2.262, 4.214, 19.942], [0.639, 0.864, 23.436], [0.639, 2.533, 24.68], [0.64, 2.533, 26.415], [2.085, 1.699, 26.912], [0.647, 2.535, 22.194], [0.641, 2.537, 20.467], [2.088, 1.688, 19.974], [-0.804, 3.369, 23.435], [-0.808, 5.037, 24.677], [-0.805, 5.035, 26.412], [0.639, 4.201, 26.91], [-0.813, 5.038, 22.188], [-0.815, 5.051, 20.461], [0.626, 4.212, 19.99], [0.025, -0.022, 17.46], [-2.494, -0.623, 17.522], [-5.071, -1.181, 17.521], [-7.61, -1.83, 17.454], [-0.691, 2.51, 17.192], [-3.242, 1.912, 17.225], [-5.771, 1.321, 17.18], [-8.277, 0.67, 17.144], [-9.141, -1.102, 15.498], [-1.557, 0.774, 15.498], [-4.085, 0.149, 15.498], [-6.613, -0.477, 15.498], [-9.822, 1.424, 15.198], [-2.238, 3.301, 15.198], [-4.766, 2.676, 15.198], [-7.294, 2.05, 15.198], [-8.17, 0.297, 13.412], [-0.586, 2.174, 13.412], [-3.114, 1.548, 13.412], [-5.642, 0.923, 13.412], [-8.851, -2.18, 13.084], [-1.266, -0.304, 13.084], [-3.795, -0.929, 13.084], [-6.323, -1.555, 13.084], [-7.199, 1.697, 11.36], [-9.727, 1.071, 11.36], [-2.143, 2.948, 11.36], [-4.671, 2.322, 11.36], [-7.88, -0.781, 11.031], [-0.295, 1.096, 11.031], [-2.823, 0.47, 11.031], [-5.352, -0.155, 11.031], [-6.228, 3.096, 9.25], [-8.756, 2.471, 9.25], [-1.171, 4.348, 9.25], [-3.7, 3.722, 9.25], [-6.908, 0.619, 8.951], [-9.437, -0.006, 8.951], [-1.852, 1.87, 8.951], [-4.38, 1.245, 8.951], [-5.256, -0.508, 7.248], [-7.784, -1.134, 7.248], [-0.2, 0.743, 7.248], [-2.728, 0.117, 7.248], [-5.937, 2.019, 6.98], [-8.465, 1.393, 6.98], [-0.881, 3.27, 6.98], [-3.409, 2.644, 6.98]]}}], "notes_on_the_results": {"notes": ["in the slab's own method the sheet's conduction edge lies at +0.01 eV from the Fermi level, so with 0.1 eV of smearing electrons enter that band and hold the Fermi level there; the electron barrier uses HSE06's edge with its spin–orbit shift, which lies at +0.07 eV from that one"]}, "run_times": ["starting structure from the learned potential PET-MAD, 2 runs (89 to 97 atoms): 100 to 128 s each on 16 vCPUs (AMD EPYC).", "r²SCAN+rVV10 relaxation in our DFT code (89 atoms): 614 s on 16 vCPUs (AMD EPYC).", "r²SCAN+rVV10 single point in our DFT code, 2 runs (89 to 97 atoms): 110 to 166 s each on 60 vCPUs (AMD EPYC, Intel Xeon).", "r²SCAN+rVV10 single points on the whole and its two parts in our DFT code (89 atoms): 107 s on 16 vCPUs (AMD EPYC).", "r²SCAN+rVV10 relaxation in our DFT code (97 atoms): 260 s on 60 vCPUs (AMD EPYC).", "r²SCAN+rVV10 single points on the whole and its two parts in our DFT code (97 atoms): 88 s on 60 vCPUs (AMD EPYC)."]}